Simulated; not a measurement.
{"formula": "PbCd2MnCl8", "space_group": "P2/m", "property": "Bader charges", "method": {"name": "r²SCAN+U+rVV10 (U = 1.7 eV on Mn), with Bader's analysis of the density", "program": "our DFT code", "known_error": "In our tests on over 100 crystals, our DFT code's and VASP's mean charges of an element differed by 0.01 e in the median, and by about 0.3 e at most, in perchlorates, where our DFT code's match a calculation with all the electrons."}, "notes": ["A Bader charge is not an oxidation state: in a salt it's usually smaller, and in an alloy it also counts how the atoms share the space.", "Our own script averages the atoms' charges, and gives any maximum of the density on a bond between two like atoms of a non-metal or metalloid to those atoms.", "The values leave out spin–orbit coupling.", "The remaining notes are on the crystal's structure and ground state.", "In our tests on five chlorides and bromides, the gap in r²SCAN with a U was up to 1.5 eV too narrow.", "r²SCAN+U+rVV10 can choose the wrong magnetic order, or give one to a crystal that really has none."], "values": {"mean_charges_e": {"Pb": 1.35, "Cd": 1.25, "Mn": 1.47, "Cl": -0.66}, "mean_basin_volumes_Å3": {"Pb": 23.6, "Cd": 16.2, "Mn": 11.5, "Cl": 29.6}}, "structure": {"cell": {"a": 6.02, "b": 7.99, "c": 6.346, "beta": 90.67}, "sites": [["Pb", "1a", 0, 0, 0], ["Cd", "2l", 0.5, 0.2611, 0.5], ["Mn", "1b", 0, 0.5, 0], ["Cl", "2m", 0.2703, 0, 0.6345], ["Cl", "2n", 0.2535, 0.5, 0.6646], ["Cl", "4o", 0.2465, 0.2778, 0.1591]], "relaxed_in": "r²SCAN+U+rVV10 (U = 1.7 eV on Mn)", "starting_structure": "a calculated one from the Alexandria database"}, "ground_state": {"method": "r²SCAN+U+rVV10", "program": "our DFT code", "energy_above_hull_meV_per_atom": 44, "magnetic_order": "antiferromagnetic"}, "run_times": {"this_property": ["Our DFT code, r²SCAN+U+rVV10 single point with Bader charges (24 atoms, 72 k-points, spin-polarised): 28 s on 16 vCPUs (AMD EPYC)."]}}